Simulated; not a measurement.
{"formula": "BiP3O9", "space_group": "P2_1/c", "property": "Seebeck coefficient against doping and temperature", "of": {"carriers": "electrons"}, "method": {"name": "Boltzmann equation at a constant relaxation time, on HSE06's bands with spin–orbit coupling, as our own script fitted them to its levels and r²SCAN's", "program": "The DFT code and BoltzTraP2 26.3.1", "known_error": "In our only tests with gaps over 1 eV in r²SCAN, on three oxides and TiCoSb, whose gaps reach 2.2 eV, it fell short of all 14 measured coefficients, typically by a third. Our checks add no k-points between the lines that a note describes, so a value can occasionally be off by several times what they show, above all where many bands cross near an edge, as in a supercell."}, "notes": ["Each mass is that of one parabolic band with as many electrons and the same conductivity or Seebeck coefficient.", "The values without an axis are for grains of all orientations side by side. In so low a symmetry the axes are the conductivity's principal ones, which are found anew at each doping and temperature.", "While one sign of carrier conducts, the coefficient depends on how the relaxation time changes with energy, and not on its length. The second set of values has scattering in proportion to the density of states, which in doped crystals missed measurements by more, nearly always falling short, and sometimes had the wrong sign.", "The highest power factor is sought among the dopings of 10¹⁷ to 10²¹ per cm³ that give the coefficient the carriers' own sign, and leave the Fermi level within 0.5 eV of the gap.", "Doping only moves the Fermi level in the static crystal's bands, which is crude at 10²¹ per cm³. Phonon drag and polarons are left out, and whether the crystal can be so doped or so heated isn't calculated.", "The remaining notes are on the crystal's structure and ground state.", "With spin–orbit coupling a gap in r²SCAN is usually too narrow, so it needn't be nearer the real one than the gap without."], "caution": "The crystal's structure or ground state is in some doubt; see the notes after the results.", "structure": {"cell": {"a": 7.19, "b": 6.946, "c": 13.769, "beta": 93.43}, "sites": [["Bi", "4e", 0.242, 0.1366, 0.0677], ["P", "4e", 0.234, 0.6859, 0.3637], ["P", "4e", 0.2939, 0.1023, 0.3235], ["P", "4e", 0.2943, 0.6079, 0.1588], ["O", "4e", 0.0869, 0.6113, 0.4273], ["O", "4e", 0.189, 0.5946, 0.8428], ["O", "4e", 0.1978, 0.5866, 0.2602], ["O", "4e", 0.207, 0.0343, 0.5886], ["O", "4e", 0.2162, 0.1786, 0.228], ["O", "4e", 0.2838, 0.2312, 0.4083], ["O", "4e", 0.2981, 0.6863, 0.6307], ["O", "4e", 0.4299, 0.6596, 0.4032], ["O", "4e", 0.4991, 0.5302, 0.1898]], "relaxed_in": "r²SCAN", "starting_structure": "a measured one from the Crystallography Open Database"}, "values": {"net_doping_per_cm3": [1e+18, 1e+19, 1e+20, 1e+21], "seebeck_coefficient_microvolt_per_K": {"300 K": [-676, -477, -281, -100], "600 K": [-744, -545, -347, -153], "900 K": [-773, -574, -376, -176]}, "seebeck_coefficient_with_scattering_by_density_of_states_microvolt_per_K": {"300 K": [-648, -450, -256, -88], "600 K": [-725, -526, -329, -138], "900 K": [-759, -560, -362, -165]}, "seebeck_coefficient_by_axis_microvolt_per_K": {"best conducting": {"300 K": [-697, -499, -302, -112], "600 K": [-757, -559, -360, -161], "900 K": [-781, -582, -383, -181]}, "second": {"300 K": [-636, -438, -241, -63], "600 K": [-706, -507, -310, -122], "900 K": [-748, -549, -351, -160]}, "third": {"300 K": [-638, -440, -242, -60], "600 K": [-704, -506, -308, -120], "900 K": [-742, -543, -345, -151]}}, "conductivity_over_relaxation_time_1e18_per_ohm_m_s": {"300 K": [0.0085, 0.084, 0.83, 7.6], "600 K": [0.0075, 0.075, 0.75, 7.0], "900 K": [0.0067, 0.067, 0.67, 6.3]}, "conductivity_over_relaxation_time_by_axis_1e18_per_ohm_m_s": {"best conducting": {"300 K": [0.016, 0.16, 1.6, 17], "600 K": [0.017, 0.17, 1.7, 17], "900 K": [0.016, 0.16, 1.6, 15]}, "second": {"300 K": [0.0049, 0.049, 0.46, 2.9], "600 K": [0.0031, 0.031, 0.3, 2.4], "900 K": [0.0024, 0.024, 0.24, 2.0]}, "third": {"300 K": [0.0043, 0.043, 0.41, 2.5], "600 K": [0.0028, 0.028, 0.27, 2.1], "900 K": [0.0021, 0.021, 0.21, 1.7]}}, "fermi_level_above_the_conduction_band_bottom_eV": {"300 K": [-0.14, -0.08, -0.02, 0.07], "600 K": [-0.34, -0.22, -0.1, 0.05], "900 K": [-0.55, -0.37, -0.19, 0.02]}, "conductivity_mass_in_electron_masses": {"300 K": [3.3, 3.3, 3.4, 3.7], "600 K": [3.8, 3.8, 3.8, 4.0], "900 K": [4.2, 4.2, 4.2, 4.5]}, "seebeck_mass_in_electron_masses": {"300 K": [4.1, 4.1, 4.1, 3.6], "600 K": [3.5, 3.5, 3.4, 3.1], "900 K": [2.9, 2.9, 2.9, 2.6]}, "highest_power_factor_over_relaxation_time_1e10_W_per_m_K2_s": {"300 K": 9.0, "600 K": 17, "900 K": 20}, "doping_at_that_power_factor_per_cm3": {"300 K": 4e+20, "600 K": 8e+20, "900 K": 9e+20}, "seebeck_coefficient_at_that_power_factor_microvolt_per_K": {"300 K": -162, "600 K": -175, "900 K": -186}, "gap_of_these_bands_eV": 5.12}, "ground_state": {"method": "r²SCAN", "program": "dft", "energy_above_hull_meV_per_atom": 0, "magnetic_order": "none"}, "notes_on_the_results": {"notes": ["The bands are r²SCAN's, corrected by a fit to HSE06's own levels at 35 k-points. Near the edges the fit misses a point that is left out of it by about 3 meV, on average.", "The bands have a gap of 5.12 eV, against a gap of 4.26 eV in r²SCAN with spin–orbit coupling.", "The sums count the calculated bands' states within 1.2 eV of the band edges, with BoltzTraP2's limit on the Fermi function's argument (fd._FD_XMAX) set to 60. For the second set, our script finds the mean squared velocity at each energy in bins of 0.005 meV, on up to eight randomly shifted k-meshes.", "BoltzTraP2 interpolated the bands from 474 k-points that symmetry leaves distinct, and misses further points near the edges by about 1 meV. The crystal's lattice planes lie up to 13.7 Å apart, so each k-point near a band edge was put on a line of 16 across the zone, at right angles to those planes. As a check, the sums were repeated with lines of half as many, and with a Fourier series that is smoother from one line to the next, each time with other random shifts. That changes the given tables of Seebeck coefficients and conductivities by 2% or less, with a coefficient's size taken as at least 86 μV/K and at most 500.", "The remaining notes are on the crystal's structure and ground state.", "The ground state's band edges weren't searched for again with spin–orbit coupling, so its gap with that may be too wide.", "Without spin–orbit coupling, a wide gap in r²SCAN of an oxide of Bi is typically within about 10% of the measured edge of absorption."]}, "run_times": {"this_property": ["r²SCAN+SOC single point with band energies, 6 runs (52 atoms, 18 k-points): from 34 s (bands at 5 k-points) to 3.3 min (bands at 45 k-points) on 16 vCPUs, summing to 10 min.", "Gaussian-process model of a hybrid's correction to the bands, 3 runs: 1 to 2 s each on 4 vCPUs (AMD EPYC), summing to 4 s.", "HSE06+SOC single point with band energies, 5 runs (52 atoms, 8 k-points, bands at 6 k-points, light settings): 10 to 25 min each on 8 vCPUs (Intel Xeon), summing to 90 min.", "r²SCAN+SOC single point with band energies, 9 runs (52 atoms, 18 k-points): from 2.1 min (bands at 42 k-points) to 7.5 min (bands at 43 k-points) on 16 vCPUs (Intel Xeon), summing to 40 min.", "BoltzTraP2, band interpolation and Boltzmann transport, 3 runs (52 atoms, 22 bands): from 21 s to 27 s (both of those: 474 irreducible k-points) on 4 vCPUs (AMD EPYC), summing to 71 s.", "Together these used 26 vCPU-hours."]}}